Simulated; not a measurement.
{"formula": "Y2MgPt4Zn3", "space_group": "P-4m2", "property": "plasma frequency and Fermi velocity", "method": {"name": "r²SCAN", "program": "The DFT code and BoltzTraP2 26.3.1", "known_error": "In our tests on 28 metals, its plasma frequencies missed the measured ones by 13% in the median and were mostly too high, most of all in the magnets Fe and FeSn, at 1.7 and 2.6 times the measured."}, "notes": ["BoltzTraP2 interpolated the bands from 693 irreducible k-points. The sums over the Fermi surface are at 300 K, without spin–orbit coupling. The plasma frequency is Drude's, unscreened. All electrons are taken to have one mean free path λ, which isn't calculated. Correlations that make electrons heavier are left out."], "values": {"plasma_frequency_eV": 5.06, "rms_fermi_velocity_1e5_m_per_s": 6.46, "resistivity_times_mean_free_path_1e-16_ohm_m2": 12.9, "lowest_plasma_frequency_eV": 4.9, "highest_plasma_frequency_eV": 5.13, "resistivity_times_mean_free_path_along_best_axis_1e-16_ohm_m2": 11.9, "resistivity_times_mean_free_path_along_worst_axis_1e-16_ohm_m2": 15.3}, "structure": {"cell": {"a": 4.036, "c": 11.262}, "sites": [["Y", "2g", 0, 0.5, 0.2629], ["Mg", "1a", 0, 0, 0], ["Pt", "1c", 0.5, 0.5, 0.5], ["Pt", "1d", 0, 0, 0.5], ["Pt", "2g", 0, 0.5, 0.8501], ["Zn", "1b", 0.5, 0.5, 0], ["Zn", "2g", 0, 0.5, 0.6321]], "relaxed_in": "r²SCAN", "starting_structure": "a calculated one from the Alexandria database"}, "ground_state": {"method": "r²SCAN", "program": "dft", "energy_above_hull_meV_per_atom": 73, "magnetic_order": "none"}, "notes_on_the_results": {"notes": ["The plasma frequency is 5.13 eV in the ab plane and 4.90 along c, with a root mean square of 5.06. On their own k-mesh, these sums have 0.43 states per eV and atom at the Fermi level.", "The resistivity times λ is 11.9 × 10⁻¹⁶ Ω m² in the ab plane and 15.3 along c, with a harmonic mean of 12.9."]}, "run_times": {"this_property": ["r²SCAN single point with band energies (10 atoms, 256 k-points, bands at 50 k-points): 17 s on 4 vCPUs (Intel Xeon).", "r²SCAN single point with band energies, 6 runs (10 atoms, 256 k-points): from 7 s (bands at 115 k-points) to 41 s (bands at 693 k-points) on 16 vCPUs, summing to 2.2 min.", "BoltzTraP2, band interpolation and Boltzmann transport, 4 runs (10 atoms, 9 bands): from 6 s (50 irreducible k-points) to 8 s (693 irreducible k-points) on 4 vCPUs (AMD EPYC), summing to 27 s.", "Together these used 38 vCPU-minutes."]}}